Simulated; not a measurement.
{"formula": "Tb2TiO5", "space_group": "Pnma", "property": "relaxed structure and formation energy", "method": {"name": "r²SCAN", "program": "our DFT code", "known_error": "On compounds of trivalent lanthanides with 4f in the core in our tests, it missed measured volumes by 1.5% and five formation enthalpies by 0.1 eV per atom on average. Its competing phases and elements may have used any of our builds. Put on one zero, their energies agreed within 0.13 meV per atom in nine of ten, but about one magnetic run in fifty ended in another state."}, "notes": ["A learned potential took the relaxation's first steps, and DFT finished it. No distortion of lower symmetry was looked for, except any that an order of spins or orbitals brings, so the crystal may be unstable against one.", "The hull is built from a list of measured and predicted phases of these elements, in the same method. Most of those were relaxed by a learned potential and then loosely by DFT, which in a few left the potential's cell as it was.", "A label such as Tb1 counts that element's sites, in the structure's order.", "The relaxed crystal is itself among the listed phases, one from the Materials Project.", "Tb is calculated as trivalent, with its 4f electrons held in the core, so their moment and levels are left out. Its PAW file is pslibrary's, regenerated with an added f projector that was set by agreement with VASP.", "Holding 4f in the core leaves false steps in formation energy from one lanthanide to the next. In our tests against measurement, and relative to La₂O₃, the sesquioxides in plain r²SCAN are bound too weakly by 0.4 eV for each Pr, 0.25 for Nd and 0.1 for Sm, and too strongly by up to 0.1 for Tb to Er and 0.2 for Tm. Gd's and Lu's, with 4f in the valence, are 0.15 and 0.2 too weak on that scale. The steps are smaller in alloys. The energy above the hull mostly cancels these steps. A frozen 4f shell overstates the lanthanides' contraction. In our r²SCAN tests against measured cells, insulators' volumes were typically 2% too large with Pr or Nd and 1 to 2% too small with Dy to Tm, against 0.5% too large with Y, La or Lu. Tb's filled 4f level can really lie above the anions' bands, and narrow the gap greatly. Tb₂O₃'s measured optical gap is 3.8 eV (quoted by Gillen et al., arXiv:1208.0503), while in our test HSE06 gave 5.1 with Tb's 4f shell frozen.", "The gap in r²SCAN is usually too narrow, unless a real 4f level lies inside it."], "structure": {"cell": {"a": 10.381, "b": 3.704, "c": 11.275}, "sites": [["Tb", "4c", 0.1145, 0.25, 0.2233], ["Tb", "4c", 0.1367, 0.25, 0.5558], ["Ti", "4c", 0.1745, 0.25, 0.8802], ["O", "4c", 0.008, 0.25, 0.8455], ["O", "4c", 0.2238, 0.25, 0.0419], ["O", "4c", 0.257, 0.25, 0.7298], ["O", "4c", 0.2643, 0.25, 0.3829], ["O", "4c", 0.4933, 0.25, 0.1049]], "relaxed_in": "r²SCAN", "before_relaxation": {"source": "a calculated one from the Materials Project", "space_group": "Pnma", "cell": {"a": 10.389, "b": 3.701, "c": 11.278}, "sites": [["Tb", "4c", 0.1143, 0.25, 0.2232], ["Tb", "4c", 0.1364, 0.25, 0.5562], ["Ti", "4c", 0.1749, 0.25, 0.8805], ["O", "4c", 0.0077, 0.25, 0.8456], ["O", "4c", 0.224, 0.25, 0.0424], ["O", "4c", 0.2573, 0.25, 0.7295], ["O", "4c", 0.2635, 0.25, 0.383], ["O", "4c", 0.4932, 0.25, 0.1049]]}}, "values": {"formation_energy_eV_per_atom": -3.754, "energy_above_hull_meV_per_atom": 0, "band_gap_eV": 3.88, "gap_is_direct": false, "least_direct_gap_eV": 3.99, "density_g_per_cm3": 6.83, "volume_Å3_per_atom": 13.55, "magnetic_order_without_4f_moments": "none", "dimensions_of_bonding": 3, "is_polar": false, "nearest_neighbours_Å": {"Ti–O": 1.77, "Tb–O": 2.28}, "neighbours": {"Tb1 and Tb2": "7 O at 2.28 to 2.38 Å", "Ti": "5 O at 1.77 to 1.96 Å [TiO₅ square pyramid]", "O1": "1 Ti at 1.77 Å and 2 Tb at 2.38 Å", "O2 and O3": "1 Ti at 1.89 to 1.90 Å and 3 Tb at 2.28 to 2.36 Å", "O4": "2 Ti at 1.96 Å (142° apart) and 2 Tb at 2.36 and 2.38 Å", "O5": "4 Tb (1 at 2.31, 1 at 2.35 and 2 at 2.36 Å)"}, "shortest_distances_of_other_pairs_Å": {"Tb–Ti": 3.35, "Tb–Tb": 3.62, "Ti–Ti": 3.7}, "lowest_mixture_of_other_formulas": [{"formula": "Tb2Ti2O7", "space_group": "P2_1", "share_of_atoms": 0.688, "formation_energy_eV_per_atom": -3.67, "structure_is_from": "the Materials Project"}, {"formula": "Tb2O3", "space_group": "Ia-3", "share_of_atoms": 0.312, "formation_energy_eV_per_atom": -3.871, "structure_is_from": "the Materials Project"}], "energy_above_that_mixture_meV_per_atom": -21}, "notes_on_the_results": {"notes": ["Through its 7 O, Tb1 shares edges with 5 Tb and 2 Ti, and corners with 2 Tb and 3 Ti. Through its 7 O, Tb2 shares edges with 7 Tb and 2 Ti, and corners with 2 Tb and 1 Ti. Through its 5 O, Ti shares edges with 4 Tb, and corners with 4 Tb and 2 Ti (Ti–O–Ti 142°).", "The formation energy is relative to hcp Tb (taken without spin, though weak 5d moments would lower that metal by about 20 meV per atom in r²SCAN with 4f frozen), ω-Ti (lower in r²SCAN than its usual form) and O₂ molecules.", "Learned potentials relaxed some other structures of this formula and put them higher, and DFT didn't calculate them, so one may still be lower. Of those with another symmetry than this one, the nearest is in space group P1, and is estimated to lie about 130 meV per atom higher.", "No moments survive from a start with parallel spins.", "The band gap is indirect, from a point near k = (0.37, 0.36, 0) to Γ. The least direct gap lies at Γ. Here k is in the reciprocal axes of the conventional cell."]}, "run_times": {"relaxation_and_ground_state": ["The learned potential PET-OMat, first guess at the structure, which DFT may not use (32 atoms): 10 s on 4 vCPUs (AMD EPYC).", "Our DFT code, r²SCAN single point (32 atoms, 24 k-points, spin-polarised): 47 s on 4 vCPUs (AMD EPYC).", "Our DFT code, r²SCAN single point (32 atoms, 90 k-points): 13 s on 16 vCPUs (AMD EPYC).", "Our DFT code, r²SCAN relaxation (32 atoms, 24 k-points, 6 steps): 13 s on 16 vCPUs (AMD EPYC).", "Our DFT code, r²SCAN single point with band energies, 3 runs (32 atoms, 24 k-points): from 10 s (bands at 17 k-points) to 20 s (bands at 63 k-points) on 16 vCPUs (AMD EPYC), summing to 41 s.", "Together these used 22 vCPU-minutes."]}}